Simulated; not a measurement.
{"formula": "SrP2O6", "space_group": "P2_1/c", "property": "surface energy and band edges", "of": {"face": "(0 1 1)", "termination": "O, with PO2 at 1.17 Å beneath it as cut"}, "method": {"name": "r²SCAN on a slab, with HSE06 for the band edges that are marked so", "program": "dft", "known_error": "In our tests on ten faces, ionisation energies were on average 0.4 eV off in HSE06 and 0.8 in r²SCAN, and up to 1.1 and 1.7 too low (MgO), and seven faces' affinities 0.3 and 0.4 eV off on average, and up to 0.9 and 1.2; the surface energy is untested."}, "notes": ["The band edges are the crystal's own, and leave out the face's states in the gap.", "The cut isn't flat, but goes round some atoms.", "The cut breaks 11.8 Sr–O (2.54 to 2.71 Å) bonds per nm², for the two new faces together.", "The slab is bare and stoichiometric. A learned potential (PET-OMat) chose its cut and starting positions, from which r²SCAN relaxed it, with its middle held. A reconstruction may have been missed.", "The remaining notes are on the crystal's structure and ground state.", "The gap in r²SCAN is typically 20 to 30% too narrow, by our tests."], "caution": "Some of these results are doubtful; see the notes after them.", "structure": {"cell": {"a": 4.505, "b": 10.923, "c": 10.41, "beta": 91.67}, "sites": [["Sr", "4e", 0.0294, 0.1926, 0.0138], ["P", "4e", 0.0698, 0.5125, 0.7834], ["P", "4e", 0.4358, 0.6519, 0.2071], ["O", "4e", 0.0175, 0.121, 0.6431], ["O", "4e", 0.0411, 0.5141, 0.6398], ["O", "4e", 0.1012, 0.6109, 0.1693], ["O", "4e", 0.395, 0.0279, 0.3306], ["O", "4e", 0.4695, 0.6732, 0.348], ["O", "4e", 0.4985, 0.2485, 0.8858]], "relaxed_in": "r²SCAN", "starting_structure": "a calculated one from the Materials Project", "slab": {"atoms": 108, "thickness_A": 22.6, "surface_cell": {"a": 4.5, "b": 15.09, "gamma": 91.1}}}, "values": {"surface_energy_J_per_m2": 0.6, "ionisation_energy_eV": 8.25, "electron_affinity_eV": 1.94, "ionisation_energy_hse06_eV": 9.14, "electron_affinity_hse06_eV": 1.66, "gap_at_face_eV": 4.63, "filled_surface_states_above_valence_top_eV": 1.31, "empty_surface_states_below_conduction_bottom_eV": 0.38, "tensile_surface_stress_averaged_over_directions_N_per_m": 0.5, "outer_atoms_move_out_from_slab_middle_A": {"O": 0.16}}, "ground_state": {"method": "r²SCAN", "program": "dft", "energy_above_hull_meV_per_atom": 7, "magnetic_order": "none"}, "notes_on_the_results": {"notes": ["The gap is wider than any in our tests, so the band edges may be off by more than in those.", "Another cut of this face gives 0.63 J/m².", "The remaining notes are on the crystal's structure and ground state.", "The crystal lies 7 meV per atom above another structure of this formula, a measured one (COD 8104077) in space group P2_1/c too but with its atoms arranged differently."]}, "run_times": {"this_property": ["The learned potential PET-OMat, first guess at the structure, which DFT may not use (36 atoms): 14 s on 4 vCPUs (AMD EPYC).", "The learned potential PET-OMat, screening and relaxations of candidate slabs, 4 runs: from 2.2 min (at most 128 atoms, 1 face) to 18 min (at most 128 atoms, 13 faces) on 16 vCPUs, summing to 30 min.", "r²SCAN relaxation in a fixed cell, 8 runs (8 k-points, cell with vacuum): from 22 s (36 atoms, 7 steps) to 1.9 min (108 atoms, 12 steps) on 16 vCPUs (AMD EPYC), summing to 7.3 min.", "r²SCAN single point, 15 runs: from 8 s (36 atoms, 30 k-points) to 53 s (108 atoms, 10 k-points, cell with vacuum) on 16 vCPUs (AMD EPYC), summing to 4.9 min.", "r²SCAN single point with band energies, 4 runs (10 k-points, bands at 22 k-points, cell with vacuum): from 45 s (72 atoms) to 1.9 min (108 atoms) on 16 vCPUs (AMD EPYC), summing to 5.5 min.", "r²SCAN single point with band energies (36 atoms, 12 k-points, bands at 1 k-point): 17 s on 4 vCPUs (AMD EPYC).", "HSE06 single point, 5 runs: from 22 s (36 atoms, 12 k-points) to 85 s (72 atoms, 3 k-points, cell with vacuum) on 16 vCPUs (AMD EPYC), summing to 4.1 min.", "Together these used 14 vCPU-hours.", "These runs were for 4 cuts of its faces together."]}}